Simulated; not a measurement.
{"formula": "CsPmMgTe3", "space_group": "P2_1/m", "property": "relaxed structure and formation energy", "method": {"name": "r²SCAN+rVV10", "program": "our DFT code"}, "notes": ["A learned potential took the relaxation's first steps, and DFT finished it. No distortion of lower symmetry was looked for, except any that an order of spins or orbitals brings, so the crystal may be unstable against one.", "The values with spin–orbit coupling rest on a further run, with no atom moved. All the others leave it out. In our tests on six compounds, our DFT code and VASP differed by 0.01 eV per atom on average in the coupling's effect on the formation energy.", "The hull is built from a list of measured and predicted phases of these elements, in the same method. Most of those were relaxed by a learned potential and then loosely by DFT, which in a few left the potential's cell as it was.", "The density takes Pm's mass number as 145.", "A label such as Te1 counts that element's sites, in the structure's order.", "The formation energy is relative to bcc Cs, double hcp Pm, hcp Mg and trigonal Te.", "Our list of phases has no other structure of this formula, so none was compared.", "Pm is calculated as trivalent, with its 4f electrons held in the core, so their moment and levels are left out. Its PAW file is pslibrary's, regenerated with an added f projector that was set by agreement with VASP.", "Holding 4f in the core leaves false steps in formation energy from one lanthanide to the next. The energy above the hull mostly cancels these steps. A frozen 4f shell overstates the lanthanides' contraction. In our r²SCAN tests against measured cells, insulators' volumes were typically 2% too large with Pr or Nd and 1 to 2% too small with Dy to Tm, against 0.5% too large with Y, La or Lu.", "Promethium has no stable isotope, so this crystal is radioactive.", "The gap in r²SCAN+rVV10 is typically 20 to 30% too narrow, by our tests.", "With spin–orbit coupling a gap in r²SCAN+rVV10 is usually too narrow, so it needn't be nearer the real one than the gap without.", "Its values with spin–orbit coupling are our DFT code's without it, plus the changes that VASP finds in r²SCAN, since our DFT code can't add it with our PAW files that hold 4f electrons in the core."], "values": {"formation_energy_eV_per_atom": -1.456, "energy_above_hull_meV_per_atom": 13, "band_gap_eV": 1.92, "gap_is_direct": true, "least_direct_gap_eV": 1.92, "density_g_per_cm3": 4.75, "volume_Å3_per_atom": 39.87, "magnetic_order_without_4f_moments": "none", "formation_energy_with_spin_orbit_eV_per_atom": -1.444, "band_gap_with_spin_orbit_eV": 1.65, "least_direct_gap_with_spin_orbit_eV": 1.65, "dimensions_of_bonding": 3, "is_polar": false, "nearest_neighbours_Å": {"Mg–Te": 2.74, "Pm–Te": 3.08, "Cs–Te": 3.8}, "neighbours": {"Cs": "7 Te at 3.80 to 4.00 Å", "Pm": "6 Te at 3.08 to 3.34 Å [PmTe₆ octahedron, angles 84 to 95°]", "Mg": "4 Te (1 at 2.74, 2 at 2.81 and 1 at 2.84 Å) [MgTe₄ tetrahedron]", "Te1": "1 Mg at 2.74 Å, 2 Pm at 3.18 Å and 3 Cs (1 at 3.88 and 2 at 3.90 Å)", "Te2": "3 Pm (1 at 3.08 and 2 at 3.15 Å) and 2 Cs at 3.80 Å", "Te3": "3 Mg (2 at 2.81 and 1 at 2.84 Å), 1 Pm at 3.34 Å and 2 Cs at 4.00 Å"}, "shortest_distances_of_other_pairs_Å": {"Mg–Mg": 3.36, "Pm–Mg": 3.83}, "lowest_mixture_of_other_formulas": [{"formula": "Cs2Mg3Te4", "space_group": "Ibam", "share_of_atoms": 0.5, "formation_energy_eV_per_atom": -1.228, "structure_is_from": "OQMD"}, {"formula": "Pm2Te3", "space_group": "Pnma", "share_of_atoms": 0.278, "formation_energy_eV_per_atom": -1.732, "structure_is_by_analogy": true}, {"formula": "CsPmTe2", "space_group": "R-3m", "share_of_atoms": 0.222, "formation_energy_eV_per_atom": -1.684, "structure_is_by_analogy": true}], "energy_above_that_mixture_meV_per_atom": 13}, "structure": {"cell": {"a": 10.154, "b": 4.586, "c": 10.888, "beta": 109.33}, "sites": [["Cs", "2e", 0.2173, 0.25, 0.2471], ["Pm", "2e", 0.6725, 0.25, 0.1312], ["Mg", "2e", 0.083, 0.25, 0.6115], ["Te", "2e", 0.1118, 0.25, 0.8707], ["Te", "2e", 0.5245, 0.25, 0.834], ["Te", "2e", 0.7958, 0.25, 0.4566]], "relaxed_in": "r²SCAN+rVV10", "before_relaxation": {"source": "a calculated one from the Alexandria database", "space_group": "P2_1/m", "cell": {"a": 10.367, "b": 4.63, "c": 11.175, "beta": 110.49}, "sites": [["Cs", "2e", 0.2153, 0.25, 0.2407], ["Pm", "2e", 0.6703, 0.25, 0.1334], ["Mg", "2e", 0.0841, 0.25, 0.6093], ["Te", "2e", 0.1166, 0.25, 0.8655], ["Te", "2e", 0.5256, 0.25, 0.8387], ["Te", "2e", 0.7962, 0.25, 0.4562]]}}, "notes_on_the_results": {"notes": ["Through its 6 Te, Pm shares edges with 4 Pm and 2 Mg, and a corner with 1 Mg. Through its 4 Te, Mg shares edges with 2 Pm and 2 Mg, and corners with 1 Pm and 2 Mg (Mg–Te–Mg 109°). That count leaves out Cs.", "No moments survive from a start with parallel spins.", "The band gap is direct, at Γ.", "In VASP's r²SCAN, the gap with spin–orbit coupling is 1.69 eV, against 1.96 eV without it. Its band edges weren't searched for again with spin–orbit coupling, so its gap with that may be too wide."], "on_the_method": {"known_error": "On compounds with a large volume per atom in our tests, it missed measured formation enthalpies by 0.06 eV per atom and volumes by 1.7% on average. Its competing phases and elements may have used any of our builds. Put on one zero, their energies agreed within 0.13 meV per atom in nine of ten, but about one magnetic run in fifty ended in another state."}}, "run_times": {"relaxation_and_ground_state": ["The learned potential PET-OMat, first guess at the structure, which DFT may not use (12 atoms): 10 s on 4 vCPUs (AMD EPYC).", "Our DFT code, r²SCAN+rVV10 single point (12 atoms, 24 k-points, spin-polarised): 38 s on 4 vCPUs (Intel Xeon).", "Our DFT code, r²SCAN+rVV10 relaxation, 2 runs (12 atoms): 16 s (80 k-points, 2 steps) and 19 s (24 k-points, 7 steps) on 16 vCPUs (Intel Xeon).", "Our DFT code, r²SCAN+rVV10 single point with band energies, 2 runs (12 atoms, 24 k-points): 9 s (bands at 18 k-points) and 25 s (bands at 57 k-points) on 16 vCPUs (Intel Xeon)."]}}